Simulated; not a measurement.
{"step": "Si2H6* → 2 SiH3*", "covered_by": "N(CH3)2*, 5 in the cell, or 3.7 a nm²", "face": "Mo₃Si(110)", "about": "Part of a network of reactions for the thermal atomic layer deposition of Mo3Si on itself. The slab was cut from the crystal at rev-vdW-DF2's lattice (a = 4.891 Å), and is 6.7 Å thick, with its lowest 44% of atoms held and Si outermost. In rev-vdW-DF2 it had the lowest surface energy of 15 endings of 5 low-index faces that aren't polar, each in its smallest cell, at chemical potentials midway between those of the film's equilibria with its two neighbouring solids. In rev-vdW-DF2's tests of this slab with Cl, CO and an adatom, a finer k-mesh than the energies' moved an energy of adsorption by up to 0.008 eV (0.5%), a wider cell (where the site was the same) by 0.005 eV (0.3%), and more held layers by 0.05 eV (3.1%), where the percentages are of those energies' mean size.", "method": "Plane-wave PAW DFT in our DFT code. rev-vdW-DF2 made the structures and vibrations, from starts that learned potentials proposed, and r²SCAN+rVV10, optB88-vdW and RPBE are single points on those structures. optB88-vdW is close kin to rev-vdW-DF2, so their agreement shows little. RPBE has no dispersion, so it binds large fragments too weakly, to the slab and to each other. A star marks what is adsorbed. Energies are electronic, with no zero-point energy unless they say so. PET-MAD ran with D3 dispersion. The slab is Mo48Si24, with its lowest 32 atoms held, in a cell of 1.35 nm² by 22.5 Å, with a dipole correction. Its k-mesh is 2×2 shifted for structures and 3×3 shifted for energies, which are extrapolated from a Gaussian smearing of 0.2 eV. Each energy had a search for lower electronic states. rev-vdW-DF2's also tested for a magnet, and the other methods have spin only where it found one. In a bond or a structure the slab's atoms are marked (s) and the layer's (l), and z is from the slab's highest atom under the layer alone. Atoms count as bonded within 1.22 times the sum of their covalent radii plus 0.1 Å, and hollows of different stacking aren't told apart. Wavenumbers are with the slab held still, so by the reduced mass the stretch of a bond to one of its atoms is too low, by up to about half where that atom is much the lighter. The layer is held still too, so the stretch of a heavy atom's bond to one of its light atoms can be several times too low. The layer's copies are spectators, and whatever the equation names is added to them. Every structure has that same count, which stay whole on the slab but are arranged anew, and its energy is taken against the layer alone, as its own search arranged it, which needn't be the lowest way. What is added can squeeze the spectators into the rest of a small cell, which can cost more than on a wide face at this coverage. Only a metal atom that is added, bare or in a complex, may bond to spectators, and not if one of its ligands is their like. Any other bond to one counts as another species, and so as another step. Whether such a layer would form, or last at a process's temperature, isn't tested here. Each reactant and product is at its lowest found, in a cell of its own with the whole layer. But Si2H6* was sought by landing the free molecule, so a lower form may lie behind a barrier. A path may pass through such a form, and the values still count from the given one.", "the_layer_alone_in_rev-vdW-DF2": {"copies_by_their_bonds": {"N to 1 Mo and 1 Si": 3, "N to 1 Si": 2}}, "search": "The learned potential PET-MAD began 18 scans and 40 guesses with the bonds half made, tried tops in 80 further arrangements of the spectators, and refined the lowest. DFT tried 3 of its lowest paths, and a lower one may exist. Moves between sites, of the spectators too, are taken to be faster than the step.", "known_errors": ["Against 15 barriers of small molecules on Ru, Rh, Ir and NiAl, derived from measurements (three are those of functionals that match molecular beams, one of them RPBE), the mean absolute error was 0.41 eV (46% of the mean size) in rev-vdW-DF2, 0.50 (55%) in r²SCAN+rVV10, 0.35 (39%) in optB88-vdW and 0.16 (18%) in RPBE. On average rev-vdW-DF2 put the 7 from the gas 0.56 eV (77%) too low, the 5 splittings on the surface 0.29 eV (31%) too low and the 3 recombinations 0.28 eV (22%) too high. In rev-vdW-DF2, 29 differences between them of over 0.2 eV (0.87 on average) were 58% off, and 86% had the right sign. So rev-vdW-DF2 missed our pass mark (0.2 eV and 25%, with differences under 50% off and 85% right in sign). RPBE met it. Trends between faces are barely tested. No measured case had a halogen, a precursor or a large ligand, or was on Mo or a silicide.", "That check is of clean faces. Among spectators only two values were checked, water's binding among O on Ru and CO's barrier to burning among O on Rh (with 0.44 of a layer, against the measured 0.5), and the mean absolute error was 0.18 eV (20% of the mean size) in rev-vdW-DF2, 0.33 (37%) in r²SCAN+rVV10, 0.18 (21%) in optB88-vdW and 0.27 (30%) in RPBE. These are too few for a pass.", "A lower arrangement may exist. A fragment that is no step's reactant has seldom had such a start.", "Of 161 random states and tops on covered faces, a search twice as long from another seed found one lower by over 0.1 eV for 29 (18%), by 1.12 eV at most, and only a higher one for 25. It found one for 1 of the 2 that had none.", "In 14 random cases with no spin in the narrower cells, VASP's r²SCAN+rVV10 gave the saddles' heights over their two ends within 0.008 eV of this program's on average (1.0% of their mean size), and 0.04 eV at worst."], "outcome": "The top is a saddle that was converged on DFT's forces, with a negative curvature along its mode. DFT relaxations from its two sides gave the structures before and after it. Those could stop at 0.05 eV/Å, so either may be a shelf and no true minimum.", "top_above_the_reactants_eV": {"covered": {"rev-vdW-DF2": 0.26, "r²SCAN+rVV10": 0.28, "optB88-vdW": 0.23, "RPBE": 0.33, "range": "0.10 eV, 36% of their mean size (0.05 eV without RPBE)"}, "clean": {"rev-vdW-DF2": 0.1, "r²SCAN+rVV10": 0.12, "optB88-vdW": 0.1, "RPBE": 0.11}}, "top_above_the_free_molecule_eV": {"covered": {"rev-vdW-DF2": -1.19, "r²SCAN+rVV10": -1.43, "optB88-vdW": -1.17, "RPBE": -0.05, "range": "1.38 eV, 144% of their mean size (0.26 eV without RPBE)", "signs": "agree"}, "clean": {"rev-vdW-DF2": -1.62, "r²SCAN+rVV10": -1.74, "optB88-vdW": -1.43, "RPBE": -0.71}}, "top_above_the_products_eV": {"covered": {"rev-vdW-DF2": 0.14, "r²SCAN+rVV10": 0.14, "optB88-vdW": 0.05, "RPBE": -0.38, "range": "0.52 eV, 293% of their mean size (0.09 eV without RPBE)"}, "clean": {"rev-vdW-DF2": 0.84, "r²SCAN+rVV10": 1.01, "optB88-vdW": 0.67, "RPBE": 0.76}}, "rise_of_the_top_from_the_clean_face_eV": {"rev-vdW-DF2": 0.43, "r²SCAN+rVV10": 0.31, "optB88-vdW": 0.26, "RPBE": 0.65, "range": "0.39 eV, 95% of their mean size (0.17 eV without RPBE)", "signs": "agree"}, "entrance": "PET-MAD pressed the molecule through the layer onto the slab and lifted it off in several ways, and DFT relaxed only the highest point of the lowest one or two, with the height of its centre held and springs that keep its bonds from stretching far, which can raise it. A point whose layer then moved by over 0.8 Å is passed over, so the easiest way in may be lower. It lay 5.2 Å from the slab, and at -0.15 eV against the free molecule in rev-vdW-DF2. So no clear barrier over the gas was seen, but the potential may hide one further in. The layer moved by up to 0.4 Å in that relaxation, so a point further in may lie higher.", "rates": {"about": "By transition-state theory, at kT/h over the highest in free energy of the top and the two sides, with no tunnelling, diffusion or count of equivalent paths. Where two fragments meet, a constant is per site, and is to be multiplied by both coverages. The adsorbate's atoms vibrate harmonically on a rigid slab, with imaginary modes and those under 50 cm⁻¹ raised to that, which understates the entropy of what is loosely bound. They leave out the layer's own vibrations and the entropy of its arrangements.", "°C": [200, 300, 400], "forward": {"rev-vdW-DF2_zero_point_change_to_the_top_eV": -0.03, "rev-vdW-DF2_prefactor_over_the_top_at_300_°C_per_s": "4.9e+12", "log10_rate_constant_per_s": {"rev-vdW-DF2": [10.1, 10.6, 10.9], "r²SCAN+rVV10": [10.0, 10.5, 10.8], "optB88-vdW": [10.5, 10.9, 11.2], "RPBE": [5.6, 7.0, 7.9], "range": [4.9, 3.9, 3.3], "range_without_RPBE": [0.5, 0.4, 0.4]}}, "backward": {"rev-vdW-DF2_zero_point_change_to_the_top_eV": 0.01, "rev-vdW-DF2_prefactor_over_the_top_at_300_°C_per_s": "6.0e+12", "log10_rate_constant_per_s": {"rev-vdW-DF2": [11.2, 11.5, 11.7], "r²SCAN+rVV10": [11.2, 11.5, 11.7], "optB88-vdW": [12.2, 12.3, 12.4], "RPBE": [13.0, 13.1, 13.1], "range": [1.8, 1.6, 1.4], "range_without_RPBE": [1.0, 0.8, 0.7]}}, "from_the_gas": {"about": "Of an ideal gas that is trapped at every collision, and then either leaves or takes this step, on 15 sites a nm². It assumes a free way to where the path begins, which may be a ready hole in the layer, so the real chance may be orders of magnitude lower.", "collisions_per_site_and_s_at_10_Pa": [10000.0, 9300.0, 8600.0], "log10_chance_per_collision_if_the_way_in_is_free": {"rev-vdW-DF2": [0.0, 0.0, 0.0], "r²SCAN+rVV10": [0.0, 0.0, 0.0], "optB88-vdW": [0.0, 0.0, 0.0], "RPBE": [-9.2, -8.5, -7.9], "range": [9.2, 8.5, 7.9], "range_without_RPBE": [0.0, 0.0, 0.0]}}}, "in_rev-vdW-DF2": {"apart": {"Si2H6*": "Si to 2 Mo and 1 Si (×2); H to 1 Mo (×2)", "SiH3*": "Si to 2 Mo and 2 Si; H to 1 Mo"}, "along_the_path": {"before": {"eV_against_the_top_on_the_structures_mesh": -0.26, "parting_Si1–Si5_Å": 2.92, "bonded": "Si to 2 Mo and 1 Si (×2); H to 1 Mo (×2)"}, "top": {"eV_against_the_top_on_the_structures_mesh": 0.0, "parting_Si1–Si5_Å": 3.35, "bonded": "Si to 2 Mo and 1 Si; H to 1 Mo (×2); Si to 2 Mo and 2 Si"}, "after": {"eV_against_the_top_on_the_structures_mesh": -0.04, "parting_Si1–Si5_Å": 3.59, "bonded": "Si to 1 Mo and 1 Si; H to 1 Mo (×2); Si to 2 Mo and 2 Si"}}, "at_the_top": {"bonds_to_the_slab_Å": {"Si1–Si(s)": [2.36], "Si1–Mo(s)": [2.7, 3.15], "H4–Mo(s)": [1.88], "Si5–Mo(s)": [2.55, 2.71], "Si5–Si(s)": [2.74, 2.78], "H6–Mo(s)": [1.83]}, "own_bonds_Å": {"Si1–H2": 1.49, "Si1–H3": 1.5, "Si1–H4": 1.61, "Si5–H6": 1.65, "Si5–H7": 1.51, "Si5–H8": 1.52}, "bader_charge_e": -0.5, "bader_charges_e": {"Si1": 1.69, "H2": -0.64, "H3": -0.64, "H4": -0.59, "Si5": 1.54, "H6": -0.57, "H7": -0.65, "H8": -0.64}, "work_function_eV": {"the_layer_alone": 3.42, "with_it": 3.88}, "wavenumbers_cm-1": "6i 136 160 216 282 288 367 470 499 561 599 646 654 770 922 977 1348 1373 1508 1519 1983 2009 2083 2127", "to_the_nearest_spectators_Å": ["H6–H(l) 2.11", "H4–H(l) 2.32", "H6–C(l) 2.65"], "structure_Å": "Si1 0.00 0.00 1.63; H2 -0.97 0.37 2.70; H3 1.23 -0.29 2.45; H4 -0.43 -1.50 1.23; Si5 -2.92 1.63 1.49; H6 -4.54 1.66 1.13; H7 -3.01 0.43 2.41; H8 -3.07 2.78 2.47; Mo(s) -0.54 -1.36 -0.64; Mo(s) -1.45 1.69 -0.59; Si(s) 1.07 0.90 -0.27; Mo(s) -4.51 1.49 -0.70; Si(s) -2.95 -0.53 -0.26; Si(s) -2.99 3.73 -0.26; H(l) -5.73 0.01 1.65; H(l) -2.53 -2.40 1.61; C(l) -6.36 2.73 2.73"}}, "notes": ["On the clean face, the Si–Si distance is already 2.95 Å in the minimum before the saddle, which is past what counts as a bond. ", "Where a top lies below the reactants or the products, the barrier is only the rise to the higher of those."], "doubts": ["Some of these results are doubtful; see the notes after them."], "notes_on_the_results": {"doubts": ["In rev-vdW-DF2 2 of 7 starts of Si2H6* didn't stay as they were. The lowest of those became 2 SiH3*, 0.10 eV above the given state, which may be short-lived."]}, "run_times": ["a search for a fragment's layers with the learned potential PET-MAD (162 atoms): 3,865 s on 16 vCPUs (AMD EPYC).", "anneals by molecular dynamics, and relaxations with a learned potential, and not DFT (117 atoms): 123 s on one shared H100.", "relaxations with a learned potential, and not DFT (117 atoms): 2 s on one shared H100.", "rev-vdW-DF2 relaxation of a slab in our DFT code, 5 runs (117 atoms): 153 to 322 s each on 16 vCPUs (AMD EPYC, Intel Xeon).", "rev-vdW-DF2 single point on a slab in our DFT code, with a search for lower electronic states, 4 runs (117 to 125 atoms): 31 to 879 s each on 16 vCPUs (AMD EPYC, Intel Xeon).", "a search for a fragment's poses with the learned potential PET-MAD (80 atoms): 496 s on 16 vCPUs (AMD EPYC).", "a search for a step's saddles with the learned potential PET-MAD, 2 runs (80 to 125 atoms): 965 to 2,167 s each on 16 vCPUs (AMD EPYC, Intel Xeon).", "a search for a fragment's poses among spectators with the learned potential PET-MAD (125 atoms): 1,401 s on 16 vCPUs (AMD EPYC).", "rev-vdW-DF2 search for a saddle and its ends in our DFT code, with the learned potential PET-MAD choosing the steps (125 atoms): 745 s on 16 vCPUs (AMD EPYC).", "r²SCAN+rVV10 single point on a slab in our DFT code, with a search for lower electronic states, 2 runs (117 to 125 atoms): 501 to 651 s each on 16 vCPUs (Intel Xeon).", "optB88-vdW single point on a slab in our DFT code, with a search for lower electronic states, 2 runs (117 to 125 atoms): 50 to 147 s each on 16 vCPUs (AMD EPYC, Intel Xeon).", "RPBE single point on a slab in our DFT code, with a search for lower electronic states, 2 runs (117 to 125 atoms): 64 to 68 s each on 16 vCPUs (AMD EPYC, Intel Xeon).", "rev-vdW-DF2 force constants of an adsorbate by finite differences in our DFT code, 2 runs (125 atoms): 318 to 346 s each on 16 vCPUs (AMD EPYC)."]}